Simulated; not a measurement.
{"formula": "Ta3InC2", "space_group": "P6_3/mmc", "property": "optical response and colour of a metal", "method": {"name": "r²SCAN", "program": "dft", "known_error": "In our tests on 21 metals, its reflectance near 633 nm missed the measured one by 4 percentage points in the median, but by 19 to 28 in copper, TiN and AuAl₂, and in an earlier test by 38 in VN."}, "notes": ["The spectrum is that of independent particles, without local fields or spin–orbit coupling. The free electrons' damping isn't calculated, but taken as 0.1 eV. The transitions between bands are smeared by 0.1 eV, and their lifetimes, which would smooth peaks and dips, are left out.", "A reflectance is a flat surface's at normal incidence, and the colour is that of its mirror reflection in daylight. They and ε are means over polarisations. The film is free-standing and has that mean ε, and the sunlight is AM1.5G. The sphere is far smaller than the wavelength, and a value for a range is a mean over photon energy.", "The lowest plasmon is taken as the first energy at which ε₁ rises through zero with an ε₂ under 2, or under 5 if that zero is sharp. The strongest peak of energy loss can lie far higher. Over 8 eV ε₁ often grazes zero, so the plasmon can be many eV wide, and another zero could have counted. Its energy hasn't been tested against measurement."], "structure": {"cell": {"a": 3.119, "c": 19.892}, "sites": [["Ta", "2a", 0, 0, 0], ["Ta", "4f", "1/3", "2/3", 0.1281], ["In", "2b", 0, 0, 0.25], ["C", "4f", "1/3", "2/3", 0.5657]], "relaxed_in": "r²SCAN", "starting_structure": "a calculated one from the Open Quantum Materials Database"}, "values": {"unscreened_plasma_energy_of_free_electrons_eV": 1.89, "least_unscreened_plasma_energy_over_polarisations_eV": 1.56, "polarisation_of_plasmon_and_onset": "across c", "lowest_plasmon_eV": 18.89, "interband_onset_eV": null, "reflectance_percent": {"450 nm": 59, "550 nm": 61, "633 nm": 53, "650 nm": 54}, "permittivity_at_633_nm": {"ε1": 14, "ε2": 26}, "interband_ε2": {"0.5 eV": 40, "0.75 eV": 37, "1 eV": 33, "1.25 eV": 28, "1.5 eV": 29, "2 eV": 27, "3 eV": 15, "5 eV": 12}, "colour_CIELAB": {"L*": 81, "a*": -6, "b*": 1, "C*": 6}, "sunlight_absorbed_by_an_opaque_piece_percent": 43, "daylight_through_a_10_nm_film_percent": 12, "width_of_hyperbolic_range_eV": 0.0, "absorption_of_a_small_sphere_in_water_um2_per_um3": {"400 to 700 nm": 10, "700 to 1350 nm": 3.1}, "mean_interband_ε2_from_800_to_2500_nm": 33}, "ground_state": {"method": "r²SCAN", "program": "dft", "energy_above_hull_meV_per_atom": 25, "magnetic_order": "none"}, "notes_on_the_results": {"notes": ["The free electrons' plasma energy is 1.89 eV (2.0 across c and 1.6 along c). The plasmon is given for light polarised across c, where the crystal conducts best. That polarisation's ε₁ first rises through zero at 0.21 eV, but with an ε₂ of 90 that is too damped to count as a plasmon. The lowest zero that is sharp, or has little loss, is the plasmon at 18.89 eV.", "Up to 8 eV, the mean ε₂ of the transitions between bands has a local peak of 40 at 2.3 eV. For light polarised across c, the ε₂ of the transitions between bands is already over 1 at 0.3 eV, the lowest energy that is looked at, so no onset is given. A clear window, in which it stays under 1 just above the plasmon, is looked for only where the plasmon lies under 5 eV.", "At 633 nm, depending on the polarisation, it reflects 55% across c and 51% along c, a contrast of 4 points.", "The absorption of a small sphere of it in water has no strong, clear peak between 0.5 and 5 eV, but rises to 40 μm² per μm³ by 5 eV. The sphere's plasmon needs ε₁ near −3.5 and a small ε₂.", "From 3.61 eV to 4.79 eV, ε₁ is negative for one polarisation and positive for another, and that is the widest of several such stretches. But to count as hyperbolic it has to be larger in size than ε₂ in both, and no such range is 0.05 eV wide. Within that stretch it comes nearest at 4.12 eV, where ε is −2.9 + 12i across c and 3.1 + 11i along c."]}, "run_times": {"this_property": ["r²SCAN single point with independent-particle optics (12 atoms, 588 k-points, 144 bands, k·p interpolation between the k-points): 97 s on 4 vCPUs (AMD EPYC)."]}}